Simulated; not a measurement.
{"material": "Ni on CdSe(10-10)", "family": "semiconductors under one contact", "design": {"semiconductor": "CdSe", "face": "(10-10)", "contact": "Ni"}, "name": "Ni on CdSe(10-10)", "semiconductor": "CdSe", "semiconductor_face": "(10-10)", "contact": "Ni", "contact_structure": "fcc", "contact_space_group": "Fm-3m", "spin": "collinear, started from parallel moments", "terminating_element": null, "segregated_element": null, "method": "Periodic cells of alternating semiconductor and contact, each with two interfaces and its own orientation of the contact, which takes the strain. The learned potential PET-MAD chose each cell's endings and arrangement. Our DFT code then relaxed all but the semiconductor's middle in r²SCAN (PAW, 480 eV). A barrier joins r²SCAN's Fermi level to the bulk's HSE06 band edges through the electrostatic potential in that middle, with spin–orbit coupling in the valence edge. It and the interface energy are means of the cell's two interfaces. The interface energy is against the bulk semiconductor and the strained contact, whose strain energy is r²SCAN's, at the chemical potentials given, which are in the middle of any range that is left free, and against the pure element for any added atoms. What any stress in that crystal adds to their difference is taken out. The comparison with measurements doesn't test that strain energy. The interface energy with no reservoir has each cell at the potentials that favour it least, of those that the two crystals allow. A relaxation has settled once its forces are under 0.12 eV/Å and the next step promises under 0.03 eV, or once they are under 0.35 eV/Å and two steps have gained under 0.03 eV.", "check_against_measurements": {"summary": "The calculated electron barriers were compared with 84 published values, for cleanly laid metals and a few silicides on 16 semiconductors, and their difference between two semiconductors under one contact was 0.42 eV off (root mean square), or 0.38 eV without two partly finished cases. Diamond, SiC, GaN and ZnO were then set aside, as their barriers had been 0.6 to 1.2 eV off in separate checks of changing the contact, and on the other eleven it was 0.30 eV off, against 0.58 eV for predicting none, with barriers that were 0.16 eV too low on average, and nearly 0.4 eV on ZnS, ZnTe and CdTe. The difference between two contacts on one III–V crystal was worse than predicting none, and so was that between two nitrides or other such compounds on Si or Ge. On Ge, counting a later comparison, six of the seven contacts that were calculated under 0.35 eV measure 0.49 to 0.60. The ordered alloys, InAs, GaSb, AlSb, AlP, BP, BAs, BeTe, CdSe, the polar faces of CdS, compound contacts on any of these but Si and Ge, hole barriers, interface energies and the effect of changing the face are unchecked.", "properties": {"electron barrier": {"bar": "missed, with an error in a change of 0.42 eV, against a bar of 0.40 and 1.50 for predicting no change, once two partly finished cases are counted", "least_change_taken_as_resolved": "0.45 eV"}}, "failed": {"a barrier's change between two contacts on one III–V crystal": "an error in a change of 0.22 eV, against a bar of 0.40 and 0.17 for predicting no change", "a barrier's change between two nitrides or other such compounds on Si or Ge": "an error in a change of 0.36 eV, against a bar of 0.40 and 0.26 for predicting no change"}}, "notes": ["every interface is clean and at 0 K; the search lets the outer 3 to 4 Å of each crystal mix, which for a reactive metal can take up most or all of the contact, as that may be only 11 Å thick", "the search is short and can miss the lowest arrangement, and the barriers have no image lowering or band bending", "the k-mesh is shifted to leave out the zone's centre, so states at a band's very edge aren't sampled; a negative barrier means that the Fermi level lies in the band, and its size is rough", "VASP supplied the band edges' small steps from the k-mesh to the true extrema, and the spin–orbit shift"], "caution": "Some of these results are doubtful; see the notes after them.", "electron_barrier_eV": -0.08, "hole_barrier_eV": 1.49, "hse06_band_gap_eV": 1.41, "interface_energy_J_per_m2": 1.19, "interface_energy_with_no_reservoir_J_per_m2": 1.6, "values_are": "means over the cells", "cells_without_a_result": 0, "barrier_standard_error_eV": 0.14, "barrier_standard_error_is": "from the difference between a cell's two interfaces", "chemical_potentials_against_the_elements_eV": {"Cd": -0.76, "Se": -0.76, "Ni": 0.0}, "cells": [{"contact_face": "(100)", "contact_strains_percent": [1.9, -6.3], "area_angstrom2": 92.4, "formula": "Cd37Ni128Se41", "electron_barrier_eV": -0.25, "hole_barrier_eV": 1.67, "interface_energy_J_per_m2": 1.22, "rough_electron_barriers_at_the_semiconductors_upper_and_lower_faces_from_the_field_in_its_middle_eV": [-0.16, -0.34], "depth_of_the_deepest_atom_whose_bonding_differs_from_the_bulks_angstrom": 3.7, "k_mesh": [4, 2, 1], "largest_force_eV_per_angstrom": 0.04, "relaxation_settled": true, "thickest_mixed_layer_angstrom": 0.0, "contact_atoms": 128, "contact_atoms_over_3.6_angstrom_from_the_semiconductors": 87, "structure_from_the_learned_potential": {"lattice_angstrom": [[0.0, 7.089, 0.0], [-13.038, 0.0, 0.0], [6.288, 0.243, 37.855]], "species": ["Ni", "Ni", "Ni", "Ni", "Ni", "Ni", "Ni", "Ni", "Ni", "Ni", "Ni", "Ni", "Ni", "Ni", "Ni", "Ni", "Ni", "Ni", "Ni", "Ni", "Ni", "Ni", "Ni", "Ni", "Ni", "Ni", "Ni", "Ni", "Ni", "Ni", "Ni", "Ni", "Se", "Se", "Se", "Se", "Se", "Se", "Cd", "Cd", "Cd", "Se", "Cd", "Cd", "Cd", "Se", "Se", "Cd", "Se", "Cd", "Se", "Cd", "Se", "Cd", "Se", "Cd", "Se", "Cd", "Se", "Cd", "Se", "Cd", "Se", "Cd", "Se", "Cd", "Se", "Cd", "Se", "Cd", "Se", "Cd", "Se", "Cd", "Se", "Cd", "Se", "Cd", "Se", "Cd", "Se", "Cd", "Se", "Cd", "Se", "Cd", "Se", "Cd", "Se", "Cd", "Se", "Cd", "Se", "Cd", "Se", "Se", "Cd", "Cd", "Se", "Se", "Cd", "Cd", "Cd", "Cd", "Cd", "Se", "Se", "Se", "Se", "Se", "Ni", "Ni", "Ni", "Ni", "Ni", "Ni", "Ni", "Ni", "Ni", "Ni", "Ni", "Ni", "Ni", "Ni", "Ni", "Ni", "Ni", "Ni", "Ni", "Ni", "Ni", "Ni", "Ni", "Ni", "Ni", "Ni", "Ni", "Ni", "Ni", "Ni", "Ni", "Ni", "Ni", "Ni", "Ni", "Ni", "Ni", "Ni", "Ni", "Ni", "Ni", "Ni", "Ni", "Ni", "Ni", "Ni", "Ni", "Ni", "Ni", "Ni", "Ni", "Ni", "Ni", "Ni", "Ni", "Ni", "Ni", "Ni", "Ni", "Ni", "Ni", "Ni", "Ni", "Ni", "Ni", "Ni", "Ni", "Ni", "Ni", "Ni", "Ni", "Ni", "Ni", "Ni", "Ni", "Ni", "Ni", "Ni", "Ni", "Ni", "Ni", "Ni", "Ni", "Ni", "Ni", "Ni", "Ni", "Ni", "Ni", "Ni", "Ni", "Ni", "Ni", "Ni", "Ni", "Ni"], "cartesian_positions_angstrom": [[-8.593, 3.7, -14.456], [-11.87, 3.694, -14.444], [-10.235, 1.909, -14.431], [-5.349, 3.703, -14.424], [-6.964, 1.911, -14.418], [-10.249, 5.493, -14.421], [-2.107, 3.697, -14.404], [-6.967, 5.484, -14.416], [-0.468, 1.926, -14.391], [-3.727, 1.92, -14.39], [-0.472, 5.477, -14.388], [-3.703, 5.484, -14.372], [-5.305, 0.154, -14.37], [-8.636, 0.151, -14.366], [-11.911, 0.158, -14.348], [-2.06, 0.158, -14.317], [-10.22, 3.693, -12.738], [-6.939, 3.706, -12.711], [-3.796, 3.698, -12.662], [-11.86, 2.01, -12.671], [-2.095, 2.027, -12.642], [-11.817, 5.418, -12.65], [-0.448, 3.658, -12.637], [-6.975, 0.132, -12.632], [-2.13, 5.405, -12.581], [-5.327, 5.474, -12.582], [-5.358, 1.923, -12.569], [-8.592, 1.903, -12.574], [-8.631, 5.473, -12.569], [-10.328, 0.156, -12.5], [-3.635, 0.153, -12.467], [-0.445, 0.176, -12.251], [-8.564, 3.682, -11.096], [-0.392, 5.244, -11.019], [-8.587, 0.123, -11.023], [-5.396, 0.141, -11.006], [-2.186, 0.766, -10.751], [-11.716, 0.795, -10.729], [-5.474, 3.709, -10.582], [-2.568, 3.54, -10.466], [-11.371, 3.49, -10.448], [-6.469, 4.325, -8.201], [-10.867, -0.042, -8.176], [-6.484, 6.97, -8.286], [-2.19, -0.086, -8.088], [-10.883, 4.394, -8.063], [-2.224, 4.359, -8.021], [-8.656, 3.476, -6.882], [-8.65, 0.814, -7.001], [-4.403, 3.48, -6.803], [-4.38, 0.835, -6.954], [-13.048, 3.498, -6.833], [-13.047, 0.849, -6.935], [-4.346, 7.088, -4.391], [-4.346, 4.424, -4.391], [-13.038, 7.088, -4.391], [-13.038, 4.424, -4.391], [-8.692, 7.088, -4.391], [-8.692, 4.424, -4.391], [-6.519, 3.544, -3.136], [-6.519, 0.879, -3.136], [-2.173, 3.544, -3.136], [-2.173, 0.879, -3.136], [-10.865, 3.544, -3.136], [-10.865, 0.879, -3.136], [-2.173, 7.088, -0.627], [-2.173, 4.424, -0.627], [-10.865, 7.088, -0.627], [-10.865, 4.424, -0.627], [-6.519, 7.088, -0.627], [-6.519, 4.424, -0.627], [-4.346, 3.544, 0.627], [-4.346, 0.879, 0.627], [-13.038, 3.544, 0.627], [-13.038, 0.879, 0.627], [-8.692, 3.544, 0.627], [-8.692, 0.879, 0.627], [-13.038, 7.088, 3.136], [-13.038, 4.424, 3.136], [-8.692, 7.088, 3.136], [-8.692, 4.424, 3.136], [-4.346, 7.088, 3.136], [-4.346, 4.424, 3.136], [-2.173, 3.544, 4.391], [-2.173, 0.879, 4.391], [-10.865, 3.544, 4.391], [-10.865, 0.879, 4.391], [-6.519, 3.544, 4.391], [-6.519, 0.879, 4.391], [-10.92, 7.016, 6.852], [-10.871, 4.349, 6.993], [-6.527, 7.076, 6.853], [-6.429, 4.416, 6.865], [-2.196, 7.109, 6.873], [-2.164, 4.429, 6.983], [-8.732, 0.864, 8.009], [-0.026, 3.479, 8.231], [-4.327, 3.507, 8.195], [-4.357, 0.858, 8.188], [-0.051, 0.826, 8.215], [-8.6, 3.538, 8.229], [-8.645, 5.967, 9.828], [-7.154, 3.762, 10.723], [-0.758, 0.373, 10.711], [-3.868, 0.374, 10.719], [-4.103, 3.924, 11.135], [-0.684, 3.923, 11.137], [-10.622, 0.425, 11.189], [-6.98, 0.58, 11.213], [-10.417, 3.908, 11.213], [-7.192, 5.733, 12.716], [-10.461, 5.721, 12.705], [-8.81, 0.404, 12.716], [-3.946, 5.708, 12.717], [-2.352, 3.931, 12.711], [-0.729, 5.712, 12.708], [-0.718, 2.157, 12.72], [-3.954, 2.167, 12.739], [-10.46, 2.16, 12.738], [-12.112, 3.941, 12.756], [-2.332, 0.399, 12.782], [-8.782, 3.954, 12.823], [-5.629, 3.959, 12.816], [-12.186, 0.387, 12.812], [-7.19, 2.19, 12.837], [-5.488, 0.39, 12.851], [-10.456, 0.392, 14.528], [-2.326, 5.716, 14.541], [-8.83, 5.715, 14.546], [-0.72, 3.942, 14.538], [-2.327, 2.167, 14.547], [-10.491, 3.948, 14.54], [-0.72, 0.396, 14.543], [-3.924, 0.395, 14.564], [-7.198, 3.956, 14.565], [-12.125, 5.716, 14.544], [-3.928, 3.948, 14.562], [-5.566, 5.716, 14.568], [-7.217, 0.397, 14.573], [-12.123, 2.165, 14.551], [-8.845, 2.179, 14.578], [-5.551, 2.177, 14.592], [-2.315, 0.398, 16.363], [-0.7, 5.713, 16.331], [-5.568, 0.399, 16.344], [-3.94, 5.716, 16.344], [-2.321, 3.944, 16.346], [-0.7, 2.172, 16.332], [-8.85, 0.4, 16.326], [-7.208, 5.718, 16.337], [-5.569, 3.946, 16.352], [-3.935, 2.172, 16.352], [-12.107, 0.397, 16.317], [-10.478, 5.716, 16.312], [-8.849, 3.947, 16.333], [-7.207, 2.174, 16.339], [-12.109, 3.944, 16.315], [-10.485, 2.172, 16.321], [-2.316, 5.717, 18.126], [-0.684, 3.944, 18.116], [-5.582, 5.717, 18.119], [-3.948, 3.944, 18.132], [-2.314, 2.17, 18.129], [-0.68, 0.399, 18.126], [-8.849, 5.716, 18.102], [-7.215, 3.945, 18.115], [-5.582, 2.172, 18.12], [-3.952, 0.399, 18.134], [-12.096, 5.716, 18.105], [-10.478, 3.944, 18.107], [-8.849, 2.173, 18.102], [-7.216, 0.4, 18.112], [-12.099, 2.171, 18.108], [-10.476, 0.399, 18.107], [-2.314, 3.944, 19.895], [-0.679, 2.168, 19.9], [-5.592, 3.944, 19.897], [-3.955, 2.169, 19.904], [-2.316, 0.398, 19.904], [-0.677, 5.719, 19.895], [-8.847, 3.944, 19.881], [-7.223, 2.171, 19.894], [-5.595, 0.4, 19.897], [-3.958, 5.718, 19.904], [-12.089, 3.944, 19.891], [-10.466, 2.17, 19.892], [-8.844, 0.4, 19.887], [-7.223, 5.716, 19.892], [-12.086, 0.399, 19.903], [-10.464, 5.718, 19.894], [-2.314, 2.159, 21.67], [-0.682, 0.397, 21.697], [-5.599, 2.164, 21.675], [-3.97, 0.397, 21.684], [-2.314, 5.727, 21.667], [-0.677, 3.945, 21.658], [-8.844, 2.166, 21.688], [-7.228, 0.398, 21.686], [-5.603, 5.723, 21.68], [-3.951, 3.946, 21.66], [-12.084, 2.16, 21.674], [-10.442, 0.398, 21.694], [-8.841, 5.723, 21.69], [-7.232, 3.944, 21.664], [-12.081, 5.727, 21.677], [-10.461, 3.946, 21.665]]}, "structure_relaxed_in_r2scan": {"lattice_angstrom": [[0.0, 7.089, 0.0], [-13.038, 0.0, 0.0], [6.283, 0.229, 37.916]], "species": ["Ni", "Ni", "Ni", "Ni", "Ni", "Ni", "Ni", "Ni", "Ni", "Ni", "Ni", "Ni", "Ni", "Ni", "Ni", "Ni", "Ni", "Ni", "Ni", "Ni", "Ni", "Ni", "Ni", "Ni", "Ni", "Ni", "Ni", "Ni", "Ni", "Ni", "Ni", "Ni", "Se", "Se", "Se", "Se", "Se", "Se", "Cd", "Cd", "Cd", "Se", "Cd", "Cd", "Cd", "Se", "Se", "Cd", "Se", "Cd", "Se", "Cd", "Se", "Cd", "Se", "Cd", "Se", "Cd", "Se", "Cd", "Se", "Cd", "Se", "Cd", "Se", "Cd", "Se", "Cd", "Se", "Cd", "Se", "Cd", "Se", "Cd", "Se", "Cd", "Se", "Cd", "Se", "Cd", "Se", "Cd", "Se", "Cd", "Se", "Cd", "Se", "Cd", "Se", "Cd", "Se", "Cd", "Se", "Cd", "Se", "Se", "Cd", "Cd", "Se", "Se", "Cd", "Cd", "Cd", "Cd", "Cd", "Se", "Se", "Se", "Se", "Se", "Ni", "Ni", "Ni", "Ni", "Ni", "Ni", "Ni", "Ni", "Ni", "Ni", "Ni", "Ni", "Ni", "Ni", "Ni", "Ni", "Ni", "Ni", "Ni", "Ni", "Ni", "Ni", "Ni", "Ni", "Ni", "Ni", "Ni", "Ni", "Ni", "Ni", "Ni", "Ni", "Ni", "Ni", "Ni", "Ni", "Ni", "Ni", "Ni", "Ni", "Ni", "Ni", "Ni", "Ni", "Ni", "Ni", "Ni", "Ni", "Ni", "Ni", "Ni", "Ni", "Ni", "Ni", "Ni", "Ni", "Ni", "Ni", "Ni", "Ni", "Ni", "Ni", "Ni", "Ni", "Ni", "Ni", "Ni", "Ni", "Ni", "Ni", "Ni", "Ni", "Ni", "Ni", "Ni", "Ni", "Ni", "Ni", "Ni", "Ni", "Ni", "Ni", "Ni", "Ni", "Ni", "Ni", "Ni", "Ni", "Ni", "Ni", "Ni", "Ni", "Ni", "Ni", "Ni", "Ni"], "cartesian_positions_angstrom": [[-8.596, 3.719, -14.469], [-11.861, 3.704, -14.47], [-10.229, 1.927, -14.457], [-5.349, 3.722, -14.441], [-6.966, 1.932, -14.449], [-10.254, 5.506, -14.448], [-2.103, 3.705, -14.44], [-6.971, 5.496, -14.448], [-0.46, 1.945, -14.437], [-3.724, 1.936, -14.425], [-0.465, 5.486, -14.421], [-3.688, 5.496, -14.407], [-5.305, 0.17, -14.385], [-8.63, 0.166, -14.397], [-11.908, 0.172, -14.362], [-2.056, 0.171, -14.332], [-10.217, 3.711, -12.754], [-6.955, 3.725, -12.725], [-3.776, 3.71, -12.696], [-11.867, 2.017, -12.7], [-2.077, 2.027, -12.68], [-11.826, 5.431, -12.67], [-0.448, 3.676, -12.674], [-6.983, 0.153, -12.65], [-2.113, 5.423, -12.614], [-5.326, 5.484, -12.63], [-5.356, 1.951, -12.606], [-8.596, 1.927, -12.631], [-8.632, 5.486, -12.62], [-10.31, 0.165, -12.526], [-3.644, 0.164, -12.495], [-0.438, 0.176, -12.285], [-8.564, 3.694, -11.07], [-0.385, 5.226, -10.965], [-8.578, 0.145, -11.02], [-5.424, 0.164, -10.983], [-2.188, 0.788, -10.725], [-11.691, 0.817, -10.698], [-5.478, 3.741, -10.588], [-2.57, 3.538, -10.463], [-11.352, 3.5, -10.447], [-6.458, 4.32, -8.172], [-10.858, -0.039, -8.197], [-6.51, 6.976, -8.324], [-2.186, -0.08, -8.108], [-10.871, 4.396, -8.029], [-2.231, 4.357, -7.984], [-8.648, 3.469, -6.903], [-8.65, 0.806, -6.979], [-4.398, 3.447, -6.806], [-4.395, 0.804, -6.938], [-13.049, 3.486, -6.847], [-13.039, 0.836, -6.915], [-4.346, 7.088, -4.391], [-4.346, 4.424, -4.391], [-13.038, 7.088, -4.391], [-13.038, 4.424, -4.391], [-8.692, 7.088, -4.391], [-8.692, 4.424, -4.391], [-6.519, 3.544, -3.136], [-6.519, 0.879, -3.136], [-2.173, 3.544, -3.136], [-2.173, 0.879, -3.136], [-10.865, 3.544, -3.136], [-10.865, 0.879, -3.136], [-2.173, 7.088, -0.627], [-2.173, 4.424, -0.627], [-10.865, 7.088, -0.627], [-10.865, 4.424, -0.627], [-6.519, 7.088, -0.627], [-6.519, 4.424, -0.627], [-4.346, 3.544, 0.627], [-4.346, 0.879, 0.627], [-13.038, 3.544, 0.627], [-13.038, 0.879, 0.627], [-8.692, 3.544, 0.627], [-8.692, 0.879, 0.627], [-13.038, 7.088, 3.136], [-13.038, 4.424, 3.136], [-8.692, 7.088, 3.136], [-8.692, 4.424, 3.136], [-4.346, 7.088, 3.136], [-4.346, 4.424, 3.136], [-2.173, 3.544, 4.391], [-2.173, 0.879, 4.391], [-10.865, 3.544, 4.391], [-10.865, 0.879, 4.391], [-6.519, 3.544, 4.391], [-6.519, 0.879, 4.391], [-10.937, 7.018, 6.868], [-10.884, 4.356, 6.964], [-6.522, 7.053, 6.866], [-6.391, 4.406, 6.854], [-2.191, 7.079, 6.873], [-2.126, 4.411, 6.952], [-8.734, 0.876, 7.952], [-0.002, 3.501, 8.298], [-4.284, 3.508, 8.2], [-4.341, 0.843, 8.159], [-0.06, 0.834, 8.183], [-8.608, 3.56, 8.227], [-8.692, 5.988, 9.81], [-7.182, 3.779, 10.701], [-0.736, 0.368, 10.691], [-3.869, 0.374, 10.696], [-4.147, 3.954, 11.034], [-0.672, 3.934, 11.054], [-10.66, 0.443, 11.12], [-6.974, 0.618, 11.125], [-10.376, 3.902, 11.167], [-7.2, 5.732, 12.753], [-10.464, 5.726, 12.715], [-8.824, 0.4, 12.691], [-3.952, 5.72, 12.723], [-2.361, 3.933, 12.684], [-0.721, 5.716, 12.719], [-0.714, 2.161, 12.724], [-3.962, 2.167, 12.736], [-10.459, 2.16, 12.763], [-12.094, 3.941, 12.731], [-2.329, 0.4, 12.773], [-8.795, 3.947, 12.827], [-5.637, 3.953, 12.79], [-12.168, 0.39, 12.81], [-7.204, 2.191, 12.835], [-5.513, 0.391, 12.822], [-10.445, 0.393, 14.517], [-2.329, 5.718, 14.535], [-8.834, 5.712, 14.549], [-0.721, 3.944, 14.499], [-2.329, 2.166, 14.535], [-10.499, 3.947, 14.537], [-0.716, 0.397, 14.527], [-3.938, 0.398, 14.537], [-7.194, 3.95, 14.558], [-12.117, 5.72, 14.539], [-3.931, 3.948, 14.526], [-5.577, 5.719, 14.556], [-7.226, 0.399, 14.546], [-12.119, 2.164, 14.545], [-8.846, 2.178, 14.582], [-5.56, 2.174, 14.577], [-2.32, 0.397, 16.354], [-0.7, 5.71, 16.318], [-5.576, 0.4, 16.341], [-3.945, 5.714, 16.325], [-2.324, 3.943, 16.332], [-0.702, 2.174, 16.316], [-8.847, 0.398, 16.328], [-7.208, 5.717, 16.33], [-5.565, 3.945, 16.347], [-3.939, 2.173, 16.331], [-12.106, 0.398, 16.32], [-10.481, 5.713, 16.312], [-8.85, 3.945, 16.337], [-7.207, 2.176, 16.332], [-12.117, 3.944, 16.309], [-10.486, 2.173, 16.32], [-2.316, 5.716, 18.118], [-0.69, 3.941, 18.118], [-5.581, 5.716, 18.117], [-3.946, 3.944, 18.136], [-2.318, 2.17, 18.12], [-0.687, 0.4, 18.132], [-8.85, 5.717, 18.108], [-7.214, 3.945, 18.124], [-5.579, 2.172, 18.119], [-3.952, 0.397, 18.137], [-12.106, 5.716, 18.108], [-10.48, 3.943, 18.12], [-8.849, 2.171, 18.111], [-7.215, 0.4, 18.127], [-12.104, 2.17, 18.108], [-10.478, 0.398, 18.122], [-2.321, 3.941, 19.91], [-0.686, 2.174, 19.919], [-5.587, 3.942, 19.906], [-3.953, 2.17, 19.923], [-2.317, 0.398, 19.919], [-0.684, 5.71, 19.911], [-8.847, 3.944, 19.897], [-7.22, 2.169, 19.916], [-5.586, 0.401, 19.909], [-3.952, 5.714, 19.92], [-12.093, 3.941, 19.907], [-10.472, 2.169, 19.918], [-8.845, 0.401, 19.904], [-7.219, 5.714, 19.917], [-12.101, 0.399, 19.918], [-10.473, 5.716, 19.916], [-2.319, 2.164, 21.702], [-0.686, 0.399, 21.725], [-5.595, 2.161, 21.707], [-3.964, 0.393, 21.712], [-2.314, 5.722, 21.698], [-0.684, 3.942, 21.688], [-8.843, 2.16, 21.715], [-7.222, 0.391, 21.712], [-5.597, 5.723, 21.71], [-3.954, 3.947, 21.686], [-12.089, 2.163, 21.709], [-10.455, 0.394, 21.717], [-8.842, 5.726, 21.717], [-7.228, 3.945, 21.68], [-12.092, 5.726, 21.709], [-10.466, 3.947, 21.688]]}}, {"contact_face": "(111)", "contact_strains_percent": [2.0, -3.9], "area_angstrom2": 61.6, "formula": "Cd23Ni84Se28", "electron_barrier_eV": 0.04, "hole_barrier_eV": 1.37, "interface_energy_J_per_m2": 1.06, "rough_electron_barriers_at_the_semiconductors_upper_and_lower_faces_from_the_field_in_its_middle_eV": [-0.25, 0.33], "depth_of_the_deepest_atom_whose_bonding_differs_from_the_bulks_angstrom": 3.7, "k_mesh": [4, 4, 1], "largest_force_eV_per_angstrom": 0.016, "relaxation_settled": true, "thickest_mixed_layer_angstrom": 0.0, "contact_atoms": 84, "contact_atoms_over_3.6_angstrom_from_the_semiconductors": 60, "structure_from_the_learned_potential": {"lattice_angstrom": [[4.346, 7.089, 0.0], [-4.346, 7.089, 0.0], [2.398, 2.623, 37.532]], "species": ["Ni", "Ni", "Ni", "Ni", "Ni", "Ni", "Ni", "Ni", "Ni", "Ni", "Ni", "Ni", "Ni", "Ni", "Ni", "Ni", "Ni", "Ni", "Ni", "Ni", "Ni", "Ni", "Ni", "Ni", "Se", "Se", "Se", "Se", "Cd", "Cd", "Se", "Se", "Cd", "Cd", "Se", "Cd", "Se", "Cd", "Se", "Cd", "Se", "Cd", "Se", "Cd", "Se", "Cd", "Se", "Cd", "Se", "Cd", "Se", "Cd", "Se", "Cd", "Se", "Cd", "Se", "Cd", "Se", "Cd", "Se", "Cd", "Se", "Cd", "Se", "Se", "Se", "Cd", "Cd", "Cd", "Cd", "Se", "Se", "Se", "Se", "Ni", "Ni", "Ni", "Ni", "Ni", "Ni", "Ni", "Ni", "Ni", "Ni", "Ni", "Ni", "Ni", "Ni", "Ni", "Ni", "Ni", "Ni", "Ni", "Ni", "Ni", "Ni", "Ni", "Ni", "Ni", "Ni", "Ni", "Ni", "Ni", "Ni", "Ni", "Ni", "Ni", "Ni", "Ni", "Ni", "Ni", "Ni", "Ni", "Ni", "Ni", "Ni", "Ni", "Ni", "Ni", "Ni", "Ni", "Ni", "Ni", "Ni", "Ni", "Ni", "Ni", "Ni", "Ni", "Ni", "Ni", "Ni", "Ni", "Ni"], "cartesian_positions_angstrom": [[1.563, 4.559, -14.741], [1.586, 6.934, -14.7], [-0.599, 12.839, -14.704], [-0.616, 5.744, -14.705], [-0.6, 10.456, -14.695], [-2.763, 6.932, -14.691], [-2.769, 4.56, -14.684], [-2.763, 9.289, -14.678], [-0.581, 1.022, -14.664], [-0.612, 3.37, -14.672], [-0.576, 8.103, -14.662], [1.574, 9.295, -14.65], [0.819, 5.779, -12.768], [-1.452, 11.625, -12.768], [-3.5, 5.776, -12.707], [0.802, 3.346, -12.689], [3.008, 6.891, -12.674], [-1.344, 6.9, -12.658], [-3.574, 8.106, -12.646], [-1.382, 4.553, -12.655], [-1.361, 9.29, -12.634], [0.776, 10.482, -12.638], [0.776, 8.115, -12.633], [2.967, 9.269, -12.616], [-0.171, 11.857, -10.969], [0.194, 4.644, -10.949], [-2.154, 8.045, -10.87], [2.138, 7.874, -10.78], [2.154, 10.507, -10.28], [-2.176, 7.069, -8.177], [2.179, 4.227, -8.285], [-2.172, 4.422, -7.916], [2.168, 6.799, -8.027], [0.119, 3.526, -6.864], [-0.023, 0.844, -6.962], [-0.11, 10.614, -6.86], [0.016, 7.931, -6.96], [0.0, 14.177, -4.391], [0.0, 11.513, -4.391], [0.0, 7.088, -4.391], [0.0, 4.424, -4.391], [-2.173, 10.633, -3.136], [-2.173, 7.968, -3.136], [2.173, 10.633, -3.136], [2.173, 7.968, -3.136], [-2.173, 7.088, -0.627], [-2.173, 4.424, -0.627], [2.173, 7.088, -0.627], [2.173, 4.424, -0.627], [0.0, 10.633, 0.627], [0.0, 7.968, 0.627], [0.0, 3.544, 0.627], [0.0, 0.879, 0.627], [0.0, 7.088, 3.136], [0.0, 4.424, 3.136], [0.0, 14.177, 3.136], [0.0, 11.513, 3.136], [2.173, 10.633, 4.391], [2.173, 7.968, 4.391], [-2.173, 10.633, 4.391], [-2.173, 7.968, 4.391], [2.172, 7.022, 6.831], [2.19, 4.382, 6.987], [-2.172, 7.021, 6.831], [-2.156, 4.381, 6.987], [-0.001, 0.871, 8.006], [-0.001, 7.961, 8.009], [0.021, 10.61, 8.252], [0.021, 3.519, 8.25], [-0.002, -0.015, 10.438], [-0.004, 7.066, 10.439], [0.051, 4.473, 10.887], [0.049, 11.567, 10.89], [-2.172, 8.649, 11.052], [2.17, 8.647, 11.052], [1.382, 4.824, 12.776], [-2.962, 4.824, 12.777], [3.536, 5.971, 12.782], [-2.954, 7.183, 12.783], [1.392, 7.183, 12.783], [-0.81, 5.972, 12.787], [-0.844, 3.609, 12.832], [-0.844, 10.697, 12.832], [-0.763, 1.249, 12.848], [-0.762, 8.337, 12.849], [1.332, 2.493, 12.922], [1.332, 9.582, 12.923], [0.586, 13.098, 14.792], [0.586, 6.01, 14.794], [2.735, 4.82, 14.808], [-1.612, 4.819, 14.81], [2.764, 7.169, 14.82], [-1.582, 7.17, 14.822], [0.579, 3.648, 14.852], [0.579, 10.736, 14.852], [0.583, 8.358, 14.854], [0.584, 1.27, 14.853], [2.775, 9.548, 14.858], [-1.571, 9.549, 14.859], [-0.201, 7.182, 16.831], [1.977, 10.73, 16.841], [-0.191, 9.55, 16.851], [-2.381, 6.002, 16.821], [-0.207, 11.916, 16.832], [1.976, 3.643, 16.841], [-2.363, 8.363, 16.844], [4.147, 7.182, 16.828], [1.964, 6.002, 16.82], [-0.19, 2.46, 16.85], [1.983, 8.362, 16.844], [-0.207, 4.827, 16.834], [-0.98, 8.368, 18.842], [1.194, 11.912, 18.836], [-0.98, 10.732, 18.844], [-3.159, 7.184, 18.831], [3.359, 6.004, 18.83], [1.192, 4.826, 18.84], [1.197, 2.461, 18.844], [3.367, 8.367, 18.839], [1.182, 7.183, 18.832], [-0.98, 3.642, 18.844], [1.197, 9.547, 18.845], [-0.987, 6.003, 18.836], [-1.761, 9.554, 20.848], [0.407, 13.09, 20.831], [2.585, 4.824, 20.853], [0.408, 1.281, 20.831], [2.565, 7.181, 20.819], [0.403, 6.003, 20.85], [0.416, 3.648, 20.843], [2.584, 9.547, 20.847], [0.401, 8.367, 20.841], [-1.758, 4.82, 20.853], [0.42, 10.732, 20.839], [-1.77, 7.184, 20.831]]}, "structure_relaxed_in_r2scan": {"lattice_angstrom": [[4.346, 7.089, 0.0], [-4.346, 7.089, 0.0], [2.407, 2.605, 37.64]], "species": ["Ni", "Ni", "Ni", "Ni", "Ni", "Ni", "Ni", "Ni", "Ni", "Ni", "Ni", "Ni", "Ni", "Ni", "Ni", "Ni", "Ni", "Ni", "Ni", "Ni", "Ni", "Ni", "Ni", "Ni", "Se", "Se", "Se", "Se", "Cd", "Cd", "Se", "Se", "Cd", "Cd", "Se", "Cd", "Se", "Cd", "Se", "Cd", "Se", "Cd", "Se", "Cd", "Se", "Cd", "Se", "Cd", "Se", "Cd", "Se", "Cd", "Se", "Cd", "Se", "Cd", "Se", "Cd", "Se", "Cd", "Se", "Cd", "Se", "Cd", "Se", "Se", "Se", "Cd", "Cd", "Cd", "Cd", "Se", "Se", "Se", "Se", "Ni", "Ni", "Ni", "Ni", "Ni", "Ni", "Ni", "Ni", "Ni", "Ni", "Ni", "Ni", "Ni", "Ni", "Ni", "Ni", "Ni", "Ni", "Ni", "Ni", "Ni", "Ni", "Ni", "Ni", "Ni", "Ni", "Ni", "Ni", "Ni", "Ni", "Ni", "Ni", "Ni", "Ni", "Ni", "Ni", "Ni", "Ni", "Ni", "Ni", "Ni", "Ni", "Ni", "Ni", "Ni", "Ni", "Ni", "Ni", "Ni", "Ni", "Ni", "Ni", "Ni", "Ni", "Ni", "Ni", "Ni", "Ni", "Ni", "Ni"], "cartesian_positions_angstrom": [[1.564, 4.565, -14.775], [1.587, 6.939, -14.74], [-0.598, 12.839, -14.744], [-0.613, 5.747, -14.742], [-0.6, 10.462, -14.734], [-2.763, 6.936, -14.725], [-2.766, 4.568, -14.722], [-2.762, 9.29, -14.719], [-0.583, 1.022, -14.712], [-0.608, 3.374, -14.71], [-0.582, 8.106, -14.699], [1.573, 9.296, -14.702], [0.81, 5.77, -12.798], [-1.426, 11.638, -12.806], [-3.526, 5.764, -12.73], [0.804, 3.366, -12.727], [2.996, 6.906, -12.704], [-1.362, 6.911, -12.679], [-3.554, 8.109, -12.698], [-1.372, 4.56, -12.701], [-1.352, 9.289, -12.66], [0.782, 10.484, -12.691], [0.795, 8.11, -12.68], [2.975, 9.268, -12.654], [-0.172, 11.787, -10.939], [0.175, 4.652, -10.927], [-2.181, 8.065, -10.83], [2.136, 7.892, -10.75], [2.16, 10.523, -10.278], [-2.173, 7.062, -8.217], [2.173, 4.23, -8.243], [-2.178, 4.421, -7.885], [2.174, 6.803, -8.018], [0.104, 3.505, -6.87], [-0.011, 0.831, -6.948], [-0.108, 10.591, -6.866], [0.01, 7.918, -6.947], [0.0, 14.177, -4.391], [0.0, 11.513, -4.391], [0.0, 7.088, -4.391], [0.0, 4.424, -4.391], [-2.173, 10.633, -3.136], [-2.173, 7.968, -3.136], [2.173, 10.633, -3.136], [2.173, 7.968, -3.136], [-2.173, 7.088, -0.627], [-2.173, 4.424, -0.627], [2.173, 7.088, -0.627], [2.173, 4.424, -0.627], [0.0, 10.633, 0.627], [0.0, 7.968, 0.627], [0.0, 3.544, 0.627], [0.0, 0.879, 0.627], [0.0, 7.088, 3.136], [0.0, 4.424, 3.136], [0.0, 14.177, 3.136], [0.0, 11.513, 3.136], [2.173, 10.633, 4.391], [2.173, 7.968, 4.391], [-2.173, 10.633, 4.391], [-2.173, 7.968, 4.391], [2.168, 6.985, 6.822], [2.184, 4.355, 6.965], [-2.177, 6.986, 6.822], [-2.163, 4.356, 6.965], [-0.005, 0.86, 7.945], [-0.004, 7.949, 7.946], [0.011, 10.591, 8.256], [0.01, 3.502, 8.255], [-0.005, 0.001, 10.408], [-0.005, 7.087, 10.408], [0.054, 4.502, 10.825], [0.054, 11.594, 10.826], [-2.18, 8.656, 10.976], [2.165, 8.656, 10.978], [1.363, 4.825, 12.809], [-2.982, 4.825, 12.809], [3.524, 5.97, 12.814], [-2.973, 7.195, 12.796], [1.373, 7.195, 12.796], [-0.822, 5.97, 12.814], [-0.83, 3.623, 12.837], [-0.83, 10.712, 12.837], [-0.792, 1.258, 12.85], [-0.793, 8.347, 12.851], [1.342, 2.485, 12.918], [1.341, 9.574, 12.919], [0.586, 13.098, 14.82], [0.586, 6.009, 14.82], [2.737, 4.814, 14.836], [-1.609, 4.814, 14.837], [2.76, 7.168, 14.835], [-1.587, 7.168, 14.835], [0.578, 3.643, 14.867], [0.579, 10.731, 14.867], [0.57, 8.362, 14.864], [0.569, 1.273, 14.862], [2.766, 9.542, 14.866], [-1.58, 9.543, 14.866], [-0.2, 7.176, 16.856], [1.98, 10.725, 16.86], [-0.194, 9.542, 16.872], [-2.377, 5.996, 16.852], [-0.202, 11.91, 16.871], [1.98, 3.637, 16.86], [-2.367, 8.354, 16.872], [4.147, 7.176, 16.856], [1.968, 5.996, 16.851], [-0.193, 2.453, 16.87], [1.979, 8.354, 16.873], [-0.202, 4.821, 16.872], [-0.976, 8.358, 18.882], [1.201, 11.901, 18.878], [-0.978, 10.721, 18.88], [-3.159, 7.175, 18.874], [3.365, 5.993, 18.88], [1.2, 4.814, 18.878], [1.198, 2.451, 18.88], [3.371, 8.357, 18.877], [1.182, 7.174, 18.874], [-0.979, 3.631, 18.88], [1.196, 9.538, 18.882], [-0.981, 5.993, 18.882], [-1.756, 9.539, 20.9], [0.415, 13.077, 20.894], [2.59, 4.81, 20.909], [0.415, 1.267, 20.89], [2.574, 7.17, 20.868], [0.412, 5.99, 20.908], [0.42, 3.635, 20.884], [2.59, 9.535, 20.9], [0.409, 8.354, 20.902], [-1.753, 4.806, 20.91], [0.423, 10.719, 20.885], [-1.76, 7.172, 20.876]]}}, {"contact_face": "(100)", "contact_strains_percent": [2.0, -6.3], "area_angstrom2": 92.4, "formula": "Cd35Ni124Se42", "electron_barrier_eV": -0.03, "hole_barrier_eV": 1.44, "interface_energy_J_per_m2": 1.28, "rough_electron_barriers_at_the_semiconductors_upper_and_lower_faces_from_the_field_in_its_middle_eV": [0.24, -0.3], "depth_of_the_deepest_atom_whose_bonding_differs_from_the_bulks_angstrom": 4.1, "k_mesh": [4, 2, 1], "largest_force_eV_per_angstrom": 0.052, "relaxation_settled": true, "thickest_mixed_layer_angstrom": 0.0, "contact_atoms": 124, "contact_atoms_over_3.6_angstrom_from_the_semiconductors": 77, "structure_from_the_learned_potential": {"lattice_angstrom": [[4.346, 7.089, 0.0], [-8.692, 7.089, 0.0], [-5.117, 1.891, 37.437]], "species": ["Ni", "Ni", "Ni", "Ni", "Ni", "Ni", "Ni", "Ni", "Ni", "Ni", "Ni", "Ni", "Ni", "Ni", "Ni", "Ni", "Ni", "Ni", "Ni", "Ni", "Ni", "Ni", "Ni", "Ni", "Ni", "Ni", "Ni", "Ni", "Ni", "Ni", "Ni", "Ni", "Se", "Se", "Se", "Se", "Se", "Se", "Cd", "Cd", "Cd", "Cd", "Se", "Se", "Cd", "Se", "Cd", "Cd", "Se", "Cd", "Se", "Cd", "Se", "Cd", "Se", "Cd", "Se", "Cd", "Se", "Cd", "Se", "Cd", "Se", "Cd", "Se", "Cd", "Se", "Cd", "Se", "Cd", "Se", "Cd", "Se", "Cd", "Se", "Cd", "Se", "Cd", "Se", "Cd", "Se", "Cd", "Se", "Cd", "Se", "Cd", "Se", "Cd", "Se", "Cd", "Se", "Cd", "Se", "Cd", "Se", "Cd", "Se", "Cd", "Se", "Se", "Cd", "Cd", "Se", "Se", "Se", "Se", "Se", "Se", "Cd", "Ni", "Ni", "Ni", "Ni", "Ni", "Ni", "Ni", "Ni", "Ni", "Ni", "Ni", "Ni", "Ni", "Ni", "Ni", "Ni", "Ni", "Ni", "Ni", "Ni", "Ni", "Ni", "Ni", "Ni", "Ni", "Ni", "Ni", "Ni", "Ni", "Ni", "Ni", "Ni", "Ni", "Ni", "Ni", "Ni", "Ni", "Ni", "Ni", "Ni", "Ni", "Ni", "Ni", "Ni", "Ni", "Ni", "Ni", "Ni", "Ni", "Ni", "Ni", "Ni", "Ni", "Ni", "Ni", "Ni", "Ni", "Ni", "Ni", "Ni", "Ni", "Ni", "Ni", "Ni", "Ni", "Ni", "Ni", "Ni", "Ni", "Ni", "Ni", "Ni", "Ni", "Ni", "Ni", "Ni", "Ni", "Ni", "Ni", "Ni", "Ni", "Ni", "Ni", "Ni", "Ni", "Ni", "Ni", "Ni", "Ni", "Ni", "Ni", "Ni"], "cartesian_positions_angstrom": [[-1.379, 4.227, -14.457], [-4.636, 10.85, -14.428], [-2.454, 6.441, -14.421], [0.796, 5.11, -14.431], [-6.811, 9.924, -14.422], [-3.549, 8.614, -14.409], [-3.558, 3.263, -14.389], [-0.291, 1.971, -14.386], [-1.378, 9.542, -14.382], [-4.644, 5.532, -14.373], [-5.731, 7.716, -14.374], [2.972, 6.023, -14.367], [1.885, 8.176, -14.366], [-2.46, 11.794, -14.351], [-0.287, 7.367, -14.352], [-7.899, 6.892, -14.333], [-1.872, 2.75, -12.721], [2.428, 4.327, -12.701], [-2.978, 4.831, -12.696], [-3.034, 10.22, -12.686], [-0.865, 5.731, -12.671], [0.257, 3.594, -12.674], [-4.079, 12.388, -12.626], [-5.204, 9.289, -12.62], [-4.063, 7.073, -12.605], [-0.829, 10.981, -12.584], [-7.383, 8.495, -12.595], [-1.912, 8.054, -12.56], [1.319, 6.55, -12.54], [3.464, 7.606, -12.394], [-6.268, 6.221, -12.385], [0.36, 8.831, -12.347], [2.996, 5.755, -11.08], [-4.379, 5.398, -11.04], [-3.608, 8.734, -11.027], [-0.556, 7.173, -10.947], [2.165, 8.777, -10.773], [-7.245, 7.429, -10.579], [-1.295, 4.278, -10.582], [-2.705, 11.467, -10.509], [1.776, 3.064, -10.518], [2.209, 6.903, -8.379], [2.068, 4.209, -8.134], [-2.115, 4.537, -8.105], [-2.025, 7.18, -8.156], [-2.222, 11.484, -7.98], [-6.49, 7.06, -7.969], [0.071, 10.625, -6.897], [0.169, 7.976, -6.969], [-4.432, 10.587, -6.836], [-4.264, 7.949, -6.944], [-0.085, 3.447, -6.807], [-0.09, 0.801, -6.945], [0.0, 7.088, -4.391], [0.0, 4.424, -4.391], [-4.346, 7.088, -4.391], [-4.346, 4.424, -4.391], [-4.346, 14.177, -4.391], [-4.346, 11.513, -4.391], [-2.173, 3.544, -3.136], [2.173, 7.968, -3.136], [-2.173, 10.633, -3.136], [-2.173, 7.968, -3.136], [-6.519, 10.633, -3.136], [-6.519, 7.968, -3.136], [2.173, 7.088, -0.627], [2.173, 4.424, -0.627], [-2.173, 7.088, -0.627], [-2.173, 4.424, -0.627], [-6.519, 7.088, -0.627], [-2.173, 11.513, -0.627], [0.0, 3.544, 0.627], [0.0, 0.879, 0.627], [0.0, 10.633, 0.627], [0.0, 7.968, 0.627], [-4.346, 10.633, 0.627], [-4.346, 7.968, 0.627], [-4.346, 14.177, 3.136], [-4.346, 11.513, 3.136], [0.0, 7.088, 3.136], [0.0, 4.424, 3.136], [-4.346, 7.088, 3.136], [-4.346, 4.424, 3.136], [-6.519, 10.633, 4.391], [-6.519, 7.968, 4.391], [-2.173, 3.544, 4.391], [2.173, 7.968, 4.391], [-2.173, 10.633, 4.391], [-2.173, 7.968, 4.391], [-6.493, 7.138, 6.921], [-2.245, 11.506, 6.932], [2.394, 7.072, 6.862], [2.161, 4.386, 6.953], [-2.25, 7.054, 6.856], [-2.289, 4.377, 6.955], [-0.078, 3.222, 7.709], [0.056, 7.974, 7.871], [-4.363, 10.308, 7.971], [-4.308, 7.747, 8.248], [0.063, 0.748, 8.309], [-4.505, 3.522, 8.271], [0.29, 7.1, 10.227], [-4.358, 10.823, 10.768], [-1.626, 4.012, 10.89], [-6.046, 7.498, 10.998], [-0.775, 10.886, 11.148], [-2.282, 7.756, 11.493], [3.291, 7.449, 11.536], [1.989, 4.461, 11.909], [-6.221, 5.591, 12.249], [-2.758, 10.049, 12.249], [-1.048, 5.849, 12.269], [-0.371, 8.857, 12.327], [-2.269, 2.225, 12.35], [-5.337, 9.26, 12.302], [-4.283, 12.568, 12.336], [-3.347, 4.625, 12.349], [-4.192, 6.978, 12.394], [-7.73, 8.172, 12.411], [-0.133, 3.351, 12.466], [1.26, 6.867, 12.502], [-5.933, 7.604, 14.056], [1.648, 2.784, 14.076], [-4.852, 10.805, 14.085], [0.543, 5.045, 14.102], [-2.668, 6.332, 14.124], [-1.652, 4.102, 14.137], [-3.796, 3.156, 14.195], [-3.762, 8.606, 14.128], [-0.51, 7.26, 14.169], [2.752, 5.919, 14.177], [-2.686, 11.621, 14.2], [-4.826, 5.364, 14.179], [-0.532, 1.821, 14.203], [-8.091, 6.711, 14.248], [-1.613, 9.454, 14.272], [1.638, 8.14, 14.358], [-4.32, 12.284, 15.96], [3.295, 7.423, 15.993], [-2.141, 2.605, 15.996], [0.015, 8.763, 16.012], [-1.059, 10.99, 15.986], [-6.479, 6.11, 15.94], [-7.565, 8.336, 15.92], [0.031, 3.456, 15.89], [-1.062, 5.651, 15.916], [-3.231, 4.792, 15.93], [-4.323, 7.005, 15.887], [-5.409, 9.208, 15.861], [2.201, 4.315, 15.882], [1.108, 6.504, 15.964], [-2.154, 7.851, 15.946], [-3.244, 10.081, 15.956], [-8.118, 6.776, 17.718], [-0.511, 1.919, 17.719], [-1.601, 4.136, 17.736], [-3.778, 3.252, 17.741], [-4.868, 5.47, 17.719], [-5.953, 7.676, 17.697], [1.661, 2.79, 17.696], [0.573, 4.968, 17.716], [-0.516, 7.177, 17.728], [-2.694, 6.325, 17.72], [-3.783, 8.521, 17.707], [-4.863, 10.73, 17.704], [2.745, 5.849, 17.72], [1.66, 8.088, 17.727], [-1.608, 9.411, 17.73], [-2.691, 11.643, 17.73], [-7.582, 8.327, 19.488], [0.025, 3.449, 19.507], [-1.057, 5.662, 19.521], [-3.234, 4.786, 19.507], [-4.323, 7.002, 19.503], [-5.41, 9.21, 19.486], [2.199, 4.324, 19.496], [1.118, 6.536, 19.493], [0.027, 8.748, 19.483], [-2.146, 7.868, 19.498], [-3.234, 10.074, 19.484], [-4.318, 12.294, 19.486], [3.289, 7.424, 19.485], [-2.146, 2.558, 19.49], [-1.063, 10.978, 19.491], [-6.496, 6.115, 19.495], [1.649, 2.792, 21.267], [0.572, 5.013, 21.285], [-0.512, 7.235, 21.291], [-2.685, 6.335, 21.281], [-3.776, 8.555, 21.279], [-4.867, 10.747, 21.269], [2.744, 5.879, 21.273], [1.659, 8.091, 21.27], [-3.781, 3.192, 21.258], [-1.604, 9.422, 21.272], [-2.693, 11.617, 21.26], [-8.126, 6.755, 21.266], [-0.519, 1.874, 21.272], [-1.606, 4.088, 21.273], [-4.863, 5.432, 21.258], [-5.95, 7.686, 21.262]]}, "structure_relaxed_in_r2scan": {"lattice_angstrom": [[4.346, 7.089, 0.0], [-8.692, 7.089, 0.0], [-5.137, 1.887, 37.489]], "species": ["Ni", "Ni", "Ni", "Ni", "Ni", "Ni", "Ni", "Ni", "Ni", "Ni", "Ni", "Ni", "Ni", "Ni", "Ni", "Ni", "Ni", "Ni", "Ni", "Ni", "Ni", "Ni", "Ni", "Ni", "Ni", "Ni", "Ni", "Ni", "Ni", "Ni", "Ni", "Ni", "Se", "Se", "Se", "Se", "Se", "Se", "Cd", "Cd", "Cd", "Cd", "Se", "Se", "Cd", "Se", "Cd", "Cd", "Se", "Cd", "Se", "Cd", "Se", "Cd", "Se", "Cd", "Se", "Cd", "Se", "Cd", "Se", "Cd", "Se", "Cd", "Se", "Cd", "Se", "Cd", "Se", "Cd", "Se", "Cd", "Se", "Cd", "Se", "Cd", "Se", "Cd", "Se", "Cd", "Se", "Cd", "Se", "Cd", "Se", "Cd", "Se", "Cd", "Se", "Cd", "Se", "Cd", "Se", "Cd", "Se", "Cd", "Se", "Cd", "Se", "Se", "Cd", "Cd", "Se", "Se", "Se", "Se", "Se", "Se", "Cd", "Ni", "Ni", "Ni", "Ni", "Ni", "Ni", "Ni", "Ni", "Ni", "Ni", "Ni", "Ni", "Ni", "Ni", "Ni", "Ni", "Ni", "Ni", "Ni", "Ni", "Ni", "Ni", "Ni", "Ni", "Ni", "Ni", "Ni", "Ni", "Ni", "Ni", "Ni", "Ni", "Ni", "Ni", "Ni", "Ni", "Ni", "Ni", "Ni", "Ni", "Ni", "Ni", "Ni", "Ni", "Ni", "Ni", "Ni", "Ni", "Ni", "Ni", "Ni", "Ni", "Ni", "Ni", "Ni", "Ni", "Ni", "Ni", "Ni", "Ni", "Ni", "Ni", "Ni", "Ni", "Ni", "Ni", "Ni", "Ni", "Ni", "Ni", "Ni", "Ni", "Ni", "Ni", "Ni", "Ni", "Ni", "Ni", "Ni", "Ni", "Ni", "Ni", "Ni", "Ni", "Ni", "Ni", "Ni", "Ni", "Ni", "Ni", "Ni", "Ni"], "cartesian_positions_angstrom": [[-1.358, 4.239, -14.451], [-4.612, 10.855, -14.45], [-2.433, 6.452, -14.423], [0.816, 5.121, -14.434], [-6.787, 9.954, -14.441], [-3.51, 8.618, -14.408], [-3.54, 3.292, -14.395], [-0.269, 1.979, -14.402], [-1.342, 9.541, -14.395], [-4.632, 5.568, -14.385], [-5.705, 7.74, -14.4], [2.982, 6.029, -14.375], [1.913, 8.194, -14.373], [-2.446, 11.794, -14.379], [-0.251, 7.352, -14.344], [-7.881, 6.905, -14.347], [-1.867, 2.753, -12.712], [2.439, 4.351, -12.702], [-2.965, 4.858, -12.71], [-2.996, 10.22, -12.697], [-0.833, 5.74, -12.652], [0.268, 3.59, -12.697], [-4.049, 12.379, -12.663], [-5.18, 9.308, -12.656], [-4.041, 7.1, -12.607], [-0.816, 11.021, -12.607], [-7.356, 8.527, -12.618], [-1.901, 8.054, -12.569], [1.368, 6.575, -12.563], [3.508, 7.589, -12.384], [-6.246, 6.236, -12.424], [0.348, 8.833, -12.358], [3.073, 5.7, -11.014], [-4.369, 5.408, -10.998], [-3.633, 8.797, -10.968], [-0.571, 7.137, -10.852], [2.15, 8.748, -10.751], [-7.282, 7.472, -10.57], [-1.329, 4.262, -10.56], [-2.658, 11.463, -10.5], [1.807, 3.084, -10.499], [2.138, 6.915, -8.395], [2.026, 4.207, -8.087], [-2.127, 4.551, -8.064], [-2.046, 7.204, -8.276], [-2.237, 11.536, -7.948], [-6.49, 7.119, -7.981], [0.05, 10.623, -6.919], [0.115, 7.975, -6.95], [-4.445, 10.59, -6.848], [-4.246, 7.952, -6.939], [-0.124, 3.404, -6.797], [-0.126, 0.767, -6.94], [0.0, 7.088, -4.391], [0.0, 4.424, -4.391], [-4.346, 7.088, -4.391], [-4.346, 4.424, -4.391], [-4.346, 14.177, -4.391], [-4.346, 11.513, -4.391], [-2.173, 3.544, -3.136], [2.173, 7.968, -3.136], [-2.173, 10.633, -3.136], [-2.173, 7.968, -3.136], [-6.519, 10.633, -3.136], [-6.519, 7.968, -3.136], [2.173, 7.088, -0.627], [2.173, 4.424, -0.627], [-2.173, 7.088, -0.627], [-2.173, 4.424, -0.627], [-6.519, 7.088, -0.627], [-2.173, 11.513, -0.627], [0.0, 3.544, 0.627], [0.0, 0.879, 0.627], [0.0, 10.633, 0.627], [0.0, 7.968, 0.627], [-4.346, 10.633, 0.627], [-4.346, 7.968, 0.627], [-4.346, 14.177, 3.136], [-4.346, 11.513, 3.136], [0.0, 7.088, 3.136], [0.0, 4.424, 3.136], [-4.346, 7.088, 3.136], [-4.346, 4.424, 3.136], [-6.519, 10.633, 4.391], [-6.519, 7.968, 4.391], [-2.173, 3.544, 4.391], [2.173, 7.968, 4.391], [-2.173, 10.633, 4.391], [-2.173, 7.968, 4.391], [-6.494, 7.108, 6.922], [-2.223, 11.489, 6.922], [2.391, 7.04, 6.859], [2.126, 4.371, 6.953], [-2.241, 7.03, 6.858], [-2.31, 4.362, 6.943], [-0.118, 3.225, 7.78], [0.064, 7.958, 7.847], [-4.363, 10.327, 7.961], [-4.311, 7.755, 8.204], [0.061, 0.728, 8.28], [-4.495, 3.513, 8.328], [0.241, 7.07, 10.206], [-4.374, 10.851, 10.712], [-1.523, 4.04, 10.792], [-6.083, 7.461, 10.944], [-0.697, 10.83, 11.097], [-2.302, 7.732, 11.476], [3.238, 7.469, 11.501], [2.017, 4.485, 11.873], [-6.207, 5.528, 12.199], [-2.8, 10.036, 12.258], [-1.031, 5.85, 12.257], [-0.393, 8.821, 12.331], [-2.262, 2.302, 12.371], [-5.346, 9.242, 12.295], [-4.271, 12.595, 12.327], [-3.279, 4.652, 12.334], [-4.244, 6.974, 12.401], [-7.717, 8.167, 12.4], [-0.109, 3.347, 12.438], [1.247, 6.881, 12.482], [-5.935, 7.623, 14.07], [1.642, 2.786, 14.068], [-4.857, 10.812, 14.086], [0.558, 5.052, 14.096], [-2.666, 6.323, 14.12], [-1.632, 4.096, 14.127], [-3.798, 3.175, 14.184], [-3.77, 8.602, 14.116], [-0.514, 7.254, 14.177], [2.762, 5.928, 14.18], [-2.688, 11.635, 14.189], [-4.827, 5.377, 14.145], [-0.537, 1.828, 14.188], [-8.085, 6.728, 14.251], [-1.622, 9.456, 14.272], [1.633, 8.148, 14.343], [-4.32, 12.296, 15.955], [3.293, 7.435, 15.986], [-2.14, 2.607, 15.995], [0.024, 8.767, 15.996], [-1.058, 10.993, 15.971], [-6.48, 6.106, 15.942], [-7.566, 8.341, 15.925], [0.039, 3.458, 15.885], [-1.065, 5.652, 15.914], [-3.232, 4.794, 15.916], [-4.322, 7.006, 15.884], [-5.404, 9.213, 15.869], [2.209, 4.319, 15.89], [1.107, 6.512, 15.96], [-2.154, 7.868, 15.946], [-3.239, 10.091, 15.951], [-8.12, 6.788, 17.729], [-0.514, 1.926, 17.724], [-1.599, 4.137, 17.749], [-3.778, 3.259, 17.74], [-4.87, 5.469, 17.718], [-5.95, 7.672, 17.702], [1.667, 2.791, 17.708], [0.573, 4.974, 17.722], [-0.516, 7.189, 17.737], [-2.69, 6.33, 17.716], [-3.781, 8.531, 17.718], [-4.86, 10.738, 17.718], [2.746, 5.858, 17.722], [1.66, 8.092, 17.74], [-1.6, 9.417, 17.735], [-2.69, 11.646, 17.739], [-7.579, 8.329, 19.511], [0.031, 3.449, 19.522], [-1.054, 5.665, 19.54], [-3.238, 4.794, 19.518], [-4.318, 7.002, 19.518], [-5.405, 9.208, 19.508], [2.205, 4.327, 19.524], [1.119, 6.539, 19.512], [0.029, 8.756, 19.507], [-2.145, 7.878, 19.518], [-3.238, 10.092, 19.505], [-4.317, 12.307, 19.508], [3.288, 7.43, 19.508], [-2.148, 2.57, 19.512], [-1.062, 10.981, 19.516], [-6.492, 6.118, 19.516], [1.657, 2.785, 21.301], [0.579, 5.008, 21.313], [-0.514, 7.237, 21.326], [-2.687, 6.34, 21.299], [-3.774, 8.561, 21.311], [-4.87, 10.756, 21.315], [2.748, 5.888, 21.307], [1.661, 8.096, 21.295], [-3.78, 3.206, 21.292], [-1.604, 9.431, 21.302], [-2.694, 11.63, 21.298], [-8.122, 6.765, 21.303], [-0.516, 1.889, 21.303], [-1.603, 4.1, 21.299], [-4.863, 5.441, 21.292], [-5.944, 7.682, 21.295]]}}], "notes_on_the_results": {"notes": ["in cells 1, 2 and 3 the two interfaces together are rich in the semiconductor's anions, as the search could choose among a face's endings and add atoms; a real contact with fewer to draw on could have another barrier", "at electron barriers under 0.16 eV the Fermi level is inside r²SCAN's own conduction band, whose electrons may hold the barrier up", "the search could add or remove atoms at the chemical potentials given, as if from a reservoir, and the interface energy includes what that gained; had the two crystals been their only source, with pure elements left over, the same cells would give 1.60 J/m², or less if those elements reacted in turn", "the calculated gap is 0.2 to 0.4 eV narrower than the measured one", "the learned potential has no spin; in r²SCAN the moments were started parallel, and some may have turned over; no other start was tried, though another order may lie lower, and the real crystal may be antiferromagnetic or nonmagnetic"]}, "run_times": ["structure search with the learned potential PET-MAD, 5 runs (126 to 206 atoms): 846 to 1,639 s each on 16 vCPUs (AMD EPYC).", "r²SCAN relaxation in our DFT code, 2 runs (201 to 206 atoms): 975 to 1,339 s each on 60 vCPUs (AMD EPYC, Intel Xeon).", "r²SCAN single point in our DFT code (206 atoms): 34,471 s on 60 vCPUs (AMD EPYC).", "r²SCAN relaxation in our DFT code (135 atoms): 858 s on 16 vCPUs (AMD EPYC).", "r²SCAN single point in our DFT code, 2 runs (135 to 201 atoms): 817 to 1,119 s each on 60 vCPUs (Intel Xeon).", "r²SCAN relaxation of the bulk contact, strained and unstrained, in our DFT code, 3 runs (1 atoms): 67 to 154 s each on 4 vCPUs (AMD EPYC, Intel Xeon)."]}